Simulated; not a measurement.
{"molecule": "VO(OMe)3", "what": "How trimethoxooxovanadium ionises, takes up an electron and breaks into ions, in the gas", "formula": "C3H9O4V", "ligands": {"OMe": "methoxo"}, "about": "Each species is calculated as one molecule in vacuum, in its lowest form found. Molecules are chosen to fill series, and some have never been made.", "series": ["The ions of MO(OMe)3, in the gas", "The ions of V(O)X3, in the gas", "The ions of VO(OMe)ₙ, in the gas", "Ions by the loss of O from MO(OMe)3, in the gas", "Ions by the loss of O from V(O)X3, in the gas", "Ions by the loss of O from VO(OMe)ₙ, in the gas", "Ions by the loss of OMe from MO(OMe)3, in the gas", "Ions by the loss of X from V(O)X3, in the gas", "Ions by the loss of OMe from VO(OMe)ₙ, in the gas"], "method": {"program": "PySCF 2.15.1, with density fitting. Our own code converges most of its orbitals, by direct minimisation, moves the atoms, and does some of its sums in a faster order.", "structures": "Relaxed in ωB97X-D3(BJ) and def2-TZVP (def2-SVP on C and H past 12 atoms), with core potentials beyond Kr, and with diffuse s and p functions for an anion. Differences of its forces gave the harmonic vibrations. Hirshfeld's charges and spins rest on spherical, spin-restricted Hartree–Fock atoms in their ground configurations, with fractional fillings.", "search": "A neutral's shapes, conformers and spins were searched with the learned potential OrbMol-v2, and then with DFT. Each ion was relaxed in its likely spins, first in def2-SVP, from the neutral's structure, from forms that the potential proposed and, with up to 8 atoms, from stretched and bent ones. It's the lowest form that any start reached, even if its bonds changed. Other isomers weren't searched for, and may lie lower.", "energies": "Differences of single points on those structures, with all electrons and scalar relativity (X2C), in x2c-TZVPPall with diffuse s, p and d functions (on H, x2c-TZVPall with a diffuse s). Each electronic state is the lowest found in ωB97X-D3(BJ), and the other methods start from it. Open shells are unrestricted, and so is a singlet where that was found to lower it. The main method is ωB97M-V, whose VV10 term is added after convergence, and B2GP-PLYP is a double hybrid. Each species has the spin that is lowest in ωB97M-V, unless all three other functionals put another lower. PBE0, and r²SCAN more so, tend to spread a hole or an extra electron too widely, which makes such ions too stable. An anion counts only if it holds its electron, in ωB97M-V and at its own structure, since the energy of one that doesn't depends on the basis.", "shared_terms": "Every method's value includes the same spin–orbit shift, from two-component X2C with Boettger's screening, in a split-valence basis, with 30% exact and 70% non-collinear Slater exchange, whose spin part is scaled where a transition metal's spin would otherwise change. In tests that scaling itself lowered a state by up to 0.14 eV (2% of an ionisation energy), and which states had it isn't recorded. The shift can also miss much of a degenerate level's lowering, which matters most in small radicals of heavy metals. Adiabatic values and thresholds are for 0 K, with the same unscaled zero-point energies. Vertical ones have none. An affinity is positive where the anion lies below the neutral.", "neutrals_whose_search_was_refined_in_PBE0-D3(BJ)_in_dft": ["VO(OMe)3", "V(OMe)3", "VO(OMe)2", "OCH3"]}, "checks_against_measurements": ["On 24 measured vertical ionisation energies of transition metals' compounds (d⁰ and d¹⁰ halides and oxides, metallocenes and two carbonyls), ωB97M-V is off by a mean of 0.22 eV (2.3%), which passes the limit of 5% that was set beforehand, as do its trends. It had no case like this one, so this counts as unchecked.", "On 23 measured adiabatic ionisation energies of transition metals' compounds (small oxides, carbonyls, Cp compounds and three monofluorides), ωB97M-V is off by a mean of 0.22 eV (2.9%), which passes the limit of 5% that was set beforehand, as do its trends. It had no case like this one, so this counts as unchecked.", "On 36 measured adiabatic electron affinities of transition metals' compounds (mostly oxides and carbonyls, with only two halides), ωB97M-V is off by a mean of 0.20 eV (9.8%), which passes the limit of 12% that was set beforehand, as do its trends. It had no case like this one, so this counts as unchecked.", "On 14 measured vertical detachment energies (two thirds of them of metal halides' closed-shell anions), ωB97M-V is off by a mean of 0.13 eV (2.7%), but that is too few to judge. It gave no value for 1 more. Its mean signed error is -2.0%, and its largest is 0.22 eV. Its differences between related molecules are 17% off, and 5 of the 5 that are clearly not zero have the right sign. The other methods' mean errors are PBE0-D3(BJ) 11.1% on 14, r²SCAN-D4 15.0% on 14, B2GP-PLYP-D3(BJ) 5.4% on 14, CCSD(T) 1.2% on 14.", "On 16 measured thresholds of dissociative ionisation (of halomethanes, three hydrides and three carbonyls), ωB97M-V is off by a mean of 0.25 eV (2.1%), which passes the limit of 3% that was set beforehand, as do its trends. It had no case like this one, so this counts as unchecked.", "Vertical affinities and the other thresholds have no check of their own."], "check_of_the_search": "120 of these molecules, of up to 25 atoms, were drawn at random and calculated again from other starts, with twice the search. Of 63 main-group ones, 59 kept their ionisation energies and adiabatic affinity within 0.05 eV (about 0.5% of an ionisation energy), and in 1 a value changed by over 0.2 eV or only one search found the ion. Of 57 with a transition metal, 54 kept their ionisation energies and adiabatic affinity within 0.05 eV (about 0.5% of an ionisation energy), and in none a value changed by over 0.2 eV or only one search found the ion.", "check_in_a_second_code": "Psi4 1.11 repeated ωB97M-V's single points for 56 small molecules drawn at random, from its own first guess and with no search for the electronic state. Of 99 adiabatic ionisation energies and affinities, 88 agree within 0.02 eV (about 0.2% of an ionisation energy, or 1% of an affinity), and 9 differ by over 0.1 eV. In 8 of those Psi4's total energies are the higher, as they would be if it stopped in a higher state. The median difference is 0.3 meV. ", "doubts": ["Some of these results are doubtful; see the notes after them."], "ionisation": {"vertical_ionisation_energy": {"eV": {"ωB97M-V": 10.0, "PBE0-D3(BJ)": 9.56, "r²SCAN-D4": 9.22, "B2GP-PLYP-D3(BJ)": 10.07}, "agreement": "They agree on its sign, and span 0.85 eV (8% of ωB97M-V's).", "of_which_eV": {"spin–orbit": 0.0}}, "adiabatic_ionisation_energy": {"eV": {"ωB97M-V": 9.51, "PBE0-D3(BJ)": 9.35, "r²SCAN-D4": 9.21, "B2GP-PLYP-D3(BJ)": 9.43}, "agreement": "They agree on its sign, and span 0.30 eV (3% of ωB97M-V's).", "of_which_eV": {"zero-point": -0.08, "spin–orbit": 0.0}}, "the_ion's_relaxation_from_the_neutral's_structure_in_ωB97M-V_eV": -0.42, "the_orbital_that_is_emptied_in_ωB97M-V": {"percent_on": {"O 2p": 80, "H 1s": 13, "C 2p": 6}, "rms_radius_Å": 2.3, "without_that_electron_it_is_a": "doublet"}}, "attachment": {"vertical_electron_affinity": {"eV": {"ωB97M-V": 0.46, "PBE0-D3(BJ)": 0.26, "r²SCAN-D4": 0.0, "B2GP-PLYP-D3(BJ)": -0.43}, "agreement": "They disagree on its sign, and span 0.89 eV (193% of ωB97M-V's).", "of_which_eV": {"spin–orbit": 0.0}}, "adiabatic_electron_affinity": {"eV": {"ωB97M-V": 1.62, "PBE0-D3(BJ)": 1.4, "r²SCAN-D4": 1.0, "B2GP-PLYP-D3(BJ)": 0.81}, "agreement": "They agree on its sign, and span 0.81 eV (50% of ωB97M-V's).", "of_which_eV": {"zero-point": 0.1, "spin–orbit": 0.0}}, "anion's_vertical_detachment_energy": {"eV": {"ωB97M-V": 2.69, "PBE0-D3(BJ)": 2.44, "r²SCAN-D4": 1.9, "B2GP-PLYP-D3(BJ)": 1.65}, "agreement": "They agree on its sign, and span 1.04 eV (39% of ωB97M-V's).", "of_which_eV": {"spin–orbit": 0.0}}, "the_ion's_relaxation_from_the_neutral's_structure_in_ωB97M-V_eV": -1.06, "the_extra_electron's_orbital_in_the_relaxed_anion_in_ωB97M-V": {"percent_on": {"V 3d": 80, "O 2p": 12, "beyond the free atoms' filled and partly filled shells": 5}, "rms_radius_Å": 1.1, "without_that_electron_it_is_a": "singlet"}}, "breaking": {"a_threshold_is": "The least energy that an electron has to bring, for two parts at rest in their lowest forms. An ion can appear later than that, since no barrier or rate of breaking is calculated, and attachment happens only at the molecule's resonances, which aren't calculated either. A negative threshold means that the step gives out energy. To break a bond into neutrals or an ion pair, an electron usually has to excite the molecule first, which can take several eV more than the energy given. Only the breaks that are listed were calculated, and another, such as one within a ligand or the loss of H2 or HX, may need less.", "breaks": [{"parts": [{"species": "V(OMe)3", "name": "trimethoxovanadium", "spins": {"V(OMe)3": "triplet", "V(OMe)3⁺": "doublet", "V(OMe)3⁻": "quartet"}, "in_ωB97M-V_eV": {"adiabatic ionisation energy": 6.75, "adiabatic electron affinity": 0.8}}, {"species": "O", "name": "oxygen atom", "spins": {"O": "triplet", "O⁺": "quartet", "O⁻": "doublet"}, "in_ωB97M-V_eV": {"adiabatic ionisation energy": 13.79, "adiabatic electron affinity": 1.47}}], "thresholds": [{"bond dissociation energy at 0 K": "VO(OMe)3 → V(OMe)3 + O", "eV": {"ωB97M-V": 5.81, "PBE0-D3(BJ)": 5.9, "r²SCAN-D4": 6.81, "B2GP-PLYP-D3(BJ)": 6.98}, "agreement": "They agree on its sign, and span 1.17 eV (20% of ωB97M-V's).", "of_which_eV": {"zero-point": -0.17, "spin–orbit": 0.0}}, {"dissociative ionisation": "e⁻ + VO(OMe)3 → V(OMe)3⁺ + O + 2 e⁻", "eV": {"ωB97M-V": 12.55, "PBE0-D3(BJ)": 12.48, "r²SCAN-D4": 13.0, "B2GP-PLYP-D3(BJ)": 13.2}, "agreement": "They agree on its sign, and span 0.72 eV (6% of ωB97M-V's).", "of_which_eV": {"zero-point": -0.11, "spin–orbit": 0.0}, "dissociation_energy_of_VO(OMe)3⁺_into_these_in_ωB97M-V_eV": 3.04}, {"dissociative ionisation": "e⁻ + VO(OMe)3 → V(OMe)3 + O⁺ + 2 e⁻", "eV": {"ωB97M-V": 19.59, "PBE0-D3(BJ)": 19.73, "r²SCAN-D4": 20.5, "B2GP-PLYP-D3(BJ)": 20.62}, "agreement": "They agree on its sign, and span 1.03 eV (5% of ωB97M-V's).", "of_which_eV": {"zero-point": -0.17, "spin–orbit": 0.0}, "dissociation_energy_of_VO(OMe)3⁺_into_these_in_ωB97M-V_eV": 10.08}, {"dissociative attachment": "e⁻ + VO(OMe)3 → V(OMe)3⁻ + O", "eV": {"ωB97M-V": 5.0, "PBE0-D3(BJ)": 5.14, "r²SCAN-D4": 6.21, "B2GP-PLYP-D3(BJ)": 6.31}, "agreement": "They agree on its sign, and span 1.31 eV (26% of ωB97M-V's).", "of_which_eV": {"zero-point": -0.26, "spin–orbit": 0.0}, "dissociation_energy_of_VO(OMe)3⁻_into_these_in_ωB97M-V_eV": 6.62}, {"dissociative attachment": "e⁻ + VO(OMe)3 → V(OMe)3 + O⁻", "eV": {"ωB97M-V": 4.34, "PBE0-D3(BJ)": 4.53, "r²SCAN-D4": 5.32, "B2GP-PLYP-D3(BJ)": 5.6}, "agreement": "They agree on its sign, and span 1.26 eV (29% of ωB97M-V's).", "of_which_eV": {"zero-point": -0.17, "spin–orbit": 0.0}, "dissociation_energy_of_VO(OMe)3⁻_into_these_in_ωB97M-V_eV": 5.95}, {"ion pair": "e⁻ + VO(OMe)3 → V(OMe)3⁺ + O⁻ + e⁻", "eV": {"ωB97M-V": 11.08, "PBE0-D3(BJ)": 11.12, "r²SCAN-D4": 11.51, "B2GP-PLYP-D3(BJ)": 11.82}, "agreement": "They agree on its sign, and span 0.74 eV (7% of ωB97M-V's).", "of_which_eV": {"zero-point": -0.11, "spin–orbit": 0.0}}]}, {"parts": [{"species": "VO(OMe)2", "name": "dimethoxooxovanadium", "spins": {"VO(OMe)2": "doublet", "VO(OMe)2⁺": "singlet", "VO(OMe)2⁻": "triplet"}, "in_ωB97M-V_eV": {"adiabatic ionisation energy": 8.27, "adiabatic electron affinity": 1.28}}, {"species": "OCH3", "name": "methoxy radical", "spins": {"OCH3": "doublet", "OCH3⁺": "singlet", "OCH3⁻": "singlet"}, "in_ωB97M-V_eV": {"adiabatic ionisation energy, to OCH3⁺ (rearranged)": 7.17, "adiabatic electron affinity": 1.46}, "notes": ["OCH3⁺ has 1 stretched or broken C–H bond (1.89 Å) and 1 new O–H contact at a bonding distance (0.98 Å).", "In the search's def2-SVP, the lowest form with the neutral's bonds is a triplet 3.5 eV higher, which may not be a minimum."]}], "thresholds": [{"bond dissociation energy at 0 K": "VO(OMe)3 → VO(OMe)2 + OCH3", "eV": {"ωB97M-V": 3.4, "PBE0-D3(BJ)": 3.45, "r²SCAN-D4": 3.81, "B2GP-PLYP-D3(BJ)": 4.09}, "agreement": "They agree on its sign, and span 0.69 eV (20% of ωB97M-V's).", "of_which_eV": {"zero-point": -0.18, "spin–orbit": 0.0}}, {"dissociative ionisation": "e⁻ + VO(OMe)3 → VO(OMe)2⁺ + OCH3 + 2 e⁻", "eV": {"ωB97M-V": 11.67, "PBE0-D3(BJ)": 11.57, "r²SCAN-D4": 11.58, "B2GP-PLYP-D3(BJ)": 11.53}, "agreement": "They agree on its sign, and span 0.14 eV (1% of ωB97M-V's).", "of_which_eV": {"zero-point": -0.14, "spin–orbit": 0.0}, "dissociation_energy_of_VO(OMe)3⁺_into_these_in_ωB97M-V_eV": 2.17}, {"dissociative ionisation": "e⁻ + VO(OMe)3 → VO(OMe)2 + OCH3⁺ (rearranged) + 2 e⁻", "eV": {"ωB97M-V": 10.58, "PBE0-D3(BJ)": 10.81, "r²SCAN-D4": 11.25, "B2GP-PLYP-D3(BJ)": 11.26}, "agreement": "They agree on its sign, and span 0.68 eV (6% of ωB97M-V's).", "of_which_eV": {"zero-point": -0.07, "spin–orbit": 0.0}, "dissociation_energy_of_VO(OMe)3⁺_into_these_in_ωB97M-V_eV": 1.07}, {"dissociative attachment": "e⁻ + VO(OMe)3 → VO(OMe)2⁻ + OCH3", "eV": {"ωB97M-V": 2.13, "PBE0-D3(BJ)": 2.26, "r²SCAN-D4": 2.91, "B2GP-PLYP-D3(BJ)": 3.25}, "agreement": "They agree on its sign, and span 1.12 eV (53% of ωB97M-V's).", "of_which_eV": {"zero-point": -0.28, "spin–orbit": 0.0}, "dissociation_energy_of_VO(OMe)3⁻_into_these_in_ωB97M-V_eV": 3.74}, {"dissociative attachment": "e⁻ + VO(OMe)3 → VO(OMe)2 + OCH3⁻", "eV": {"ωB97M-V": 1.94, "PBE0-D3(BJ)": 2.07, "r²SCAN-D4": 2.42, "B2GP-PLYP-D3(BJ)": 2.59}, "agreement": "They agree on its sign, and span 0.65 eV (34% of ωB97M-V's).", "of_which_eV": {"zero-point": -0.21, "spin–orbit": 0.0}, "dissociation_energy_of_VO(OMe)3⁻_into_these_in_ωB97M-V_eV": 3.56}, {"ion pair": "e⁻ + VO(OMe)3 → VO(OMe)2⁻ + OCH3⁺ (rearranged) + e⁻", "eV": {"ωB97M-V": 9.3, "PBE0-D3(BJ)": 9.63, "r²SCAN-D4": 10.35, "B2GP-PLYP-D3(BJ)": 10.42}, "agreement": "They agree on its sign, and span 1.12 eV (12% of ωB97M-V's).", "of_which_eV": {"zero-point": -0.16, "spin–orbit": 0.0}}]}], "notes": ["In ωB97M-V the lowest dissociative ionisation here is e⁻ + VO(OMe)3 → VO(OMe)2 + OCH3⁺ (rearranged) + 2 e⁻, at 10.58 eV. It's the lowest in the other methods too.", "Of the thresholds given, the lowest whose ion keeps its own bonds is e⁻ + VO(OMe)3 → VO(OMe)2⁺ + OCH3 + 2 e⁻, at 11.67 eV.", "In ωB97M-V the lowest dissociative attachment here is e⁻ + VO(OMe)3 → VO(OMe)2 + OCH3⁻, at 1.94 eV. It's the lowest in the other methods too."]}, "structures": [{"species": "VO(OMe)3", "spin": "singlet", "in_ωB97X-D3(BJ)": {"parts": [{"part": "V", "count": 1, "Hirshfeld_charge_e": 0.62}, {"part": "O", "count": 1, "distances_Å": {"V–O": 1.559}, "Hirshfeld_charge_e": -0.31}, {"part": "OMe", "count": 3, "distances_Å": {"V–O": 1.755}, "Hirshfeld_charge_e": -0.11}], "angles_degrees": {"O–V–O": [108, 111]}, "zero_point_energy_eV": 3.552, "atoms_Å": "V 0.000 0.000 0.000; O 1.482 0.477 -0.063; C 0.920 -2.146 1.715; O -0.076 -1.428 1.018; H 1.915 -1.694 1.565; H 0.685 -2.149 2.792; H 0.940 -3.188 1.355; C -0.630 2.576 1.168; O -0.970 1.295 0.680; H -1.206 3.341 0.620; H -0.885 2.642 2.238; H 0.447 2.777 1.042; C 0.132 -0.311 -2.877; O -0.528 -0.377 -1.631; H 1.165 0.060 -2.762; H -0.421 0.366 -3.550; H 0.159 -1.315 -3.332"}}, {"species": "VO(OMe)3⁺", "spin": "doublet", "⟨S²⟩_in_ωB97M-V": 0.76, "starts_relaxed": {"by the learned potential": 32, "by DFT": 3}, "in_ωB97X-D3(BJ)": {"parts": [{"part": "V", "count": 1, "Hirshfeld_charge_e": 0.7, "Hirshfeld_spin": -0.04}, {"part": "O", "count": 1, "distances_Å": {"V–O": 1.543}, "Hirshfeld_charge_e": -0.24, "Hirshfeld_spin": 0.0}, {"part": "OMe", "count": 2, "distances_Å": {"V–O": 1.706}, "Hirshfeld_charge_e": 0.07, "Hirshfeld_spin": 0.04}, {"part": "OMe", "count": 1, "distances_Å": {"V–O": 1.99}, "Hirshfeld_charge_e": 0.41, "Hirshfeld_spin": 0.94}], "angles_degrees": {"O–V–O": [105, 107, 111, 115]}, "zero_point_energy_eV": 3.476, "atoms_Å": "V 0.000 0.000 0.000; O -0.940 0.309 -1.183; C 2.286 -0.474 -1.786; O 1.572 -0.372 -0.549; H 3.048 0.317 -1.807; H 2.776 -1.458 -1.808; H 1.593 -0.369 -2.634; C -1.842 -2.369 0.507; O -0.735 -1.645 0.846; H -2.400 -1.981 -0.356; H -2.465 -2.462 1.431; H -1.507 -3.428 0.376; C -0.743 2.482 1.388; O -0.071 1.236 1.174; H -1.221 2.439 2.378; H -1.497 2.647 0.604; H 0.009 3.283 1.378"}}, {"species": "VO(OMe)3⁻", "spin": "doublet", "⟨S²⟩_in_ωB97M-V": 0.76, "starts_relaxed": {"by the learned potential": 32, "by DFT": 2}, "in_ωB97X-D3(BJ)": {"parts": [{"part": "V", "count": 1, "Hirshfeld_charge_e": 0.47, "Hirshfeld_spin": 0.95}, {"part": "O", "count": 1, "distances_Å": {"V–O": 1.605}, "Hirshfeld_charge_e": -0.46, "Hirshfeld_spin": -0.05}, {"part": "OMe", "count": 1, "distances_Å": {"V–O": 1.861}, "Hirshfeld_charge_e": -0.33, "Hirshfeld_spin": 0.01}, {"part": "OMe", "count": 1, "distances_Å": {"V–O": 1.864}, "Hirshfeld_charge_e": -0.35, "Hirshfeld_spin": 0.03}, {"part": "OMe", "count": 1, "distances_Å": {"V–O": 1.88}, "Hirshfeld_charge_e": -0.33, "Hirshfeld_spin": 0.04}], "angles_degrees": {"O–V–O": [98, 103, 109, 110, 116, 118]}, "zero_point_energy_eV": 3.455, "atoms_Å": "V 0.000 0.000 0.000; O 1.250 0.318 -0.955; C -1.084 -2.104 1.611; O 0.049 -1.572 0.996; H -0.911 -3.161 1.903; H -1.354 -1.546 2.532; H -1.971 -2.080 0.945; C -1.765 2.140 0.929; O -0.586 1.413 1.066; H -2.470 1.665 0.219; H -2.285 2.240 1.907; H -1.567 3.171 0.563; C -1.565 -1.244 -1.986; O -1.546 -0.215 -1.048; H -1.228 -2.216 -1.564; H -0.907 -1.026 -2.855; H -2.594 -1.396 -2.378"}}], "notes_on_the_results": {"doubts": ["ωB97M-V lies 0.33 eV outside the other functionals' range for e⁻ + VO(OMe)3 → VO(OMe)2⁻ + OCH3⁺ (rearranged) + e⁻, so the main value is unsure. In smaller compounds of transition metals where it did so, CCSD(T) usually lay towards the others.", "In the reference determinant of B2GP-PLYP-D3(BJ), VO(OMe)3⁺ at the neutral's structure is a mixture of spins (⟨S²⟩ is 1.07, against 0.75 for a pure doublet), which makes B2GP-PLYP-D3(BJ) less sure."]}, "run_times": ["ωB97X-D3(BJ) relaxations of a neutral species, with its vibrations, and its single points in four functionals and with spin–orbit coupling, and its ions at that structure, its Hartree–Fock orbitals and its dipole in small fields, in PySCF, 3 runs (12 to 17 atoms): 1,162 to 2,228 s each on 8 vCPUs (AMD EPYC).", "search over the ions' shapes, conformers and spins, with the learned potential OrbMol-v2, 4 runs (5 to 17 atoms): 34 to 123 s each on 4 vCPUs (AMD EPYC).", "ωB97X-D3(BJ) relaxations of a cation, with its vibrations, and its single points in four functionals and with spin–orbit coupling, in PySCF, 3 runs (12 to 17 atoms): 649 to 1,566 s each on 8 vCPUs (AMD EPYC).", "ωB97X-D3(BJ) relaxations of an anion, with its vibrations, and its single points in four functionals and with spin–orbit coupling, in PySCF, 3 runs (12 to 17 atoms): 1,227 to 2,452 s each on 8 vCPUs (AMD EPYC, Intel Xeon).", "ωB97X-D3(BJ) relaxations of a neutral species, with its vibrations, and its single points in four functionals and with spin–orbit coupling, and its ions at that structure, its Hartree–Fock orbitals and its dipole in small fields, in PySCF, 2 runs (1 to 5 atoms): 36 to 64 s each on 4 vCPUs (AMD EPYC).", "ωB97X-D3(BJ) relaxations of a cation, with its vibrations, and its single points in four functionals and with spin–orbit coupling, in PySCF, 2 runs (1 to 5 atoms): 7 to 71 s each on 4 vCPUs (AMD EPYC).", "ωB97X-D3(BJ) relaxations of an anion, with its vibrations, and its single points in four functionals and with spin–orbit coupling, in PySCF, 2 runs (1 to 5 atoms): 10 to 70 s each on 4 vCPUs (AMD EPYC)."]}